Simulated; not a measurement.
{"formula": "YGaO3", "space_group": "P6_3cm", "property": "surface energy and band edges", "of": {"face": "(1 0 -1 0)", "termination": "O, with YGaO at 0.13 Å, O at 0.27 Å and YGaO3 at 1.88 Å beneath it as cut"}, "method": {"name": "r²SCAN on a slab, with HSE06 for the band edges that are marked so", "program": "dft", "known_error": "In our tests on ten faces, ionisation energies were on average 0.4 eV off in HSE06 and 0.8 in r²SCAN, and up to 1.1 and 1.7 too low (MgO), and seven faces' affinities 0.3 and 0.4 eV off on average, and up to 0.9 and 1.2; the surface energy is untested."}, "notes": ["The band edges are the crystal's own, and leave out the face's states in the gap.", "The cut breaks 11.4 Y–O (2.26 to 2.30 Å) and 5.7 Ga–O (2.03 Å) bonds per nm², for the two new faces together.", "The slab is bare and stoichiometric. A learned potential (PET-OMat) chose its cut and starting positions, from which r²SCAN relaxed it, with its middle held. A reconstruction may have been missed.", "The remaining notes are on the crystal's structure and ground state.", "A real form can lie above another if it is made at high pressure or temperature. DFT can also misrank two forms, as r²SCAN puts rutile above anatase, and hcp Co above bcc.", "The gap in r²SCAN is typically 20 to 30% too narrow, by our tests."], "caution": "The crystal's structure or ground state is in some doubt; see the notes after the results.", "structure": {"cell": {"a": 6.052, "c": 11.622}, "sites": [["Y", "2a", 0, 0, 0], ["Y", "4b", "1/3", "2/3", 0.0409], ["Ga", "6c", 0.3343, 0, 0.2743], ["O", "2a", 0, 0, 0.2957], ["O", "4b", "1/3", "2/3", 0.2566], ["O", "6c", 0.3071, 0, 0.1124], ["O", "6c", 0.3591, 0, 0.4353]], "relaxed_in": "r²SCAN", "starting_structure": "a calculated one from the Materials Project", "slab": {"atoms": 90, "thickness_A": 15.7, "surface_cell": {"a": 6.05, "b": 11.62, "gamma": 90.0}}}, "values": {"surface_energy_J_per_m2": 1.11, "ionisation_energy_eV": 5.84, "electron_affinity_eV": 2.16, "ionisation_energy_hse06_eV": 6.55, "electron_affinity_hse06_eV": 1.81, "gap_at_face_eV": 3.4, "filled_surface_states_above_valence_top_eV": 0.27, "tensile_surface_stress_averaged_over_directions_N_per_m": 1.0, "outer_atoms_move_out_from_slab_middle_A": {"O": -0.01}}, "ground_state": {"method": "r²SCAN", "program": "dft", "energy_above_hull_meV_per_atom": 38, "magnetic_order": "none"}, "notes_on_the_results": {"notes": ["The remaining notes are on the crystal's structure and ground state.", "Another structure of this formula, one built by analogy in space group Pnma, lies 7 meV per atom below the crystal."]}, "run_times": {"this_property": ["The learned potential PET-OMat, first guess at the structure, which DFT may not use (30 atoms): 9 s on 4 vCPUs (Intel Xeon).", "The learned potential PET-OMat, screening and relaxations of candidate slabs, 5 runs: from 14 s (at most 128 atoms) to 8.0 min (at most 200 atoms, 1 face) on 16 vCPUs, summing to 24 min.", "r²SCAN relaxation in a fixed cell (120 atoms, 4 k-points, cell with vacuum, 6 steps): 5 s on one H100 GPU.", "r²SCAN relaxation in a fixed cell, 5 runs (cell with vacuum): from 32 s (60 atoms, 6 k-points, 5 steps) to 3.5 min (270 atoms, 2 k-points, 6 steps) on 16 vCPUs (AMD EPYC), summing to 9.6 min.", "r²SCAN single point, 9 runs (cell with vacuum): from 30 s (60 atoms, 8 k-points) to 5.2 min (270 atoms, 4 k-points) on 16 vCPUs, summing to 18 min.", "r²SCAN single point, 4 runs: from 19 s (30 atoms, 32 k-points) to 60 s (30 atoms, 52 k-points) on 4 vCPUs, summing to 2.7 min.", "r²SCAN single point with band energies, 3 runs (cell with vacuum): from 91 s (90 atoms, 8 k-points, bands at 14 k-points) to 13 min (270 atoms, 4 k-points, bands at 14 k-points) on 16 vCPUs (AMD EPYC), summing to 20 min.", "r²SCAN single point with band energies, 2 runs (30 atoms, bands at 1 k-point): 15 s (18 k-points) and 22 s (32 k-points) on 4 vCPUs (AMD EPYC).", "HSE06 single point with band energies (30 atoms, 18 k-points, bands at 1 k-point): 26 s on 16 vCPUs (AMD EPYC).", "HSE06 single point (120 atoms, 4 k-points, cell with vacuum): 1.9 h on 32 vCPUs (Intel Xeon).", "HSE06 single point (60 atoms, 4 k-points, cell with vacuum): 16 min on 16 vCPUs (AMD EPYC).", "HSE06 single point, out of memory (180 atoms, 2 k-points, cell with vacuum): 24 s on 16 vCPUs (AMD EPYC).", "Together these used 84 vCPU-hours and 5 s of an H100.", "These runs were for 3 cuts of its faces together."]}}